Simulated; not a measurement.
{"formula": "La3Ge3Br2", "space_group": "C2/m", "property": "Bader charges", "method": {"name": "r²SCAN+rVV10, with Bader's analysis of the density", "program": "our DFT code", "known_error": "In our tests on over 100 crystals, our DFT code's and VASP's mean charges of an element differed by 0.01 e in the median, and by about 0.3 e at most, in perchlorates, where our DFT code's match a calculation with all the electrons."}, "notes": ["Sites are numbered by element in the order of the structure's list, and are given only where an element's atoms differ by 0.05 e or more.", "A Bader charge is not an oxidation state: in a salt it's usually smaller, and in an alloy it also counts how the atoms share the space.", "Our own script averages the atoms' charges, and gives any maximum of the density on a bond between two like atoms of a non-metal or metalloid to those atoms.", "Electrons between the atoms, as in an electride, count as an atom's unless the density has a maximum there."], "values": {"mean_charges_e": {"La": 1.54, "Ge": -1.03, "Br": -0.76}, "charges_of_unlike_sites_e": {"La1": 1.46, "La2": 1.57, "La3": 1.6, "Ge1": -1.05, "Ge2": -1.06, "Ge3": -1.0}, "mean_basin_volumes_Å3": {"La": 23.4, "Ge": 27.5, "Br": 32.6}}, "structure": {"cell": {"a": 18.658, "b": 4.337, "c": 10.878, "beta": 98.07}, "sites": [["La", "4i", 0.0312, 0, 0.3307], ["La", "4i", 0.1125, 0, 0.9888], ["La", "4i", 0.1771, 0, 0.6467], ["Ge", "4i", 0.4076, 0, 0.2199], ["Ge", "4i", 0.4323, 0, 0.4552], ["Ge", "4i", 0.4769, 0, 0.8843], ["Br", "4i", 0.2008, 0, 0.3692], ["Br", "4i", 0.2753, 0, 0.8913]], "relaxed_in": "r²SCAN+rVV10", "starting_structure": "a measured one from the Crystallography Open Database"}, "ground_state": {"method": "r²SCAN+rVV10", "program": "our DFT code", "energy_above_hull_meV_per_atom": 0, "magnetic_order": "none"}, "run_times": {"this_property": ["Our DFT code, r²SCAN+rVV10 single point with Bader charges (16 atoms, 240 k-points): 37 s on 16 vCPUs (AMD EPYC)."]}}